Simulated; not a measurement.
{"formula": "Ca3(SeO4)(TeO3)2", "space_group": "P2_1", "property": "band gap under pressure", "method": {"name": "r²SCAN, from cells of slightly less and more volume with the shape and atoms relaxed, at 0 K", "program": "dft", "known_error": "In our tests of r²SCAN on nine mostly stiff crystals without moments, the gap's dE/d ln V was on average 1.0 eV from the measured one and its dE/dP 7 meV per GPa, though a soft crystal's error per GPa can be many times that."}, "notes": ["The slopes leave out spin–orbit coupling, which can change them.", "The remaining notes are on the crystal's structure and ground state.", "The gap in r²SCAN is typically 20 to 30% too narrow, by our tests."], "caution": "Some of these results are doubtful; see the notes after them.", "values": {"gap_slope_with_pressure_meV_per_GPa": -14.8, "gap_slope_with_log_volume_eV": 0.63, "least_direct_gap_slope_with_log_volume_eV": 0.87, "hydrostatic_bulk_modulus_GPa": 42.6}, "structure": {"cell": {"a": 8.39, "b": 5.62, "c": 11.168, "beta": 108.38}, "sites": [["Ca", "2a", 0.0094, 0, 0.1328], ["Ca", "2a", 0.0405, 0.4331, 0.3934], ["Ca", "2a", 0.3239, 0.4759, 0.1996], ["Te", "2a", 0.2649, 0.9856, 0.952], ["Te", "2a", 0.2945, 0.9595, 0.4346], ["Se", "2a", 0.3498, 0.4757, 0.7196], ["O", "2a", 0.0863, 0.8832, 0.8157], ["O", "2a", 0.123, 0.063, 0.4944], ["O", "2a", 0.1607, 0.2282, 0.0181], ["O", "2a", 0.1787, 0.7299, 0.3176], ["O", "2a", 0.2134, 0.3708, 0.7843], ["O", "2a", 0.2139, 0.753, 0.0541], ["O", "2a", 0.252, 0.5935, 0.5806], ["O", "2a", 0.2411, 0.2015, 0.3126], ["O", "2a", 0.4662, 0.6826, 0.8113], ["O", "2a", 0.4688, 0.2561, 0.6997]], "relaxed_in": "r²SCAN", "starting_structure": "a calculated one from the Open Quantum Materials Database"}, "ground_state": {"method": "r²SCAN", "program": "dft", "energy_above_hull_meV_per_atom": 21, "band_gap_eV": 4.27, "band_gap_with_spin_orbit_eV": 4.26, "magnetic_order": "none"}, "notes_on_the_results": {"notes": ["With 2% less and more volume (steps of 0.02 in ln V), and the shape and atoms relaxed, the pressure changes by +0.89 and −0.82 GPa, which is a bulk modulus of 42.6 GPa. Each 1% of volume changes a by 0.67%, b by 0.22% and c by 0.08%, and the angles too.", "The r²SCAN gap changes by −12 meV when squeezed and by +13 meV when stretched, so dE/d ln V is 0.63 eV and dE/dP is −14.8 meV per GPa.", "The least direct gap changes by −17 meV when squeezed and by +17 meV when stretched, so its dE/d ln V is 0.87 eV and its dE/dP is −20.3 meV per GPa.", "A slope of under 1 eV in the volume is within the method's error, so even its sign is unsure."]}, "run_times": {"this_property": ["r²SCAN relaxation in a fixed cell, 7 runs (32 atoms, 96 k-points): from 61 s to 3.4 min (both of those: 6 steps) on 16 vCPUs, summing to 16 min.", "r²SCAN single point with band energies, 3 runs (32 atoms, 24 k-points): from 17 s (bands at 36 k-points) to 56 s (bands at 45 k-points) on 16 vCPUs, summing to 95 s.", "Together these used 4.7 vCPU-hours."]}}